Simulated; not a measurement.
{"formula": "C14H28CoN2O12", "space_group": "P-1", "property": "magnetic ground state among collinear orders", "method": {"name": "r²SCAN+U+rVV10 (U = 2.3 eV on Co)", "program": "dft", "known_error": "On oxides and halides with a U in our tests, it told rightly whether a magnet has a net moment or is an antiferromagnet in 158 of 184, missed measured ordered moments by 0.3 μB on average, and gave an order to 10 of 11 that really have none. Its competing phases and elements may have used any of our builds. Put on one zero, their energies agreed within 0.13 meV per atom in nine of ten, but about one magnetic run in fifty ended in another state."}, "notes": ["The moments are spins alone, and a site's is that within a sphere whose radius is about 0.4 of its atom's shortest bond.", "In our tests on oxides, the gap in r²SCAN with a U missed measured ones by 0.5 eV on average, and was about as often too wide as too narrow."], "caution": "Some of these results are doubtful; see the notes after them.", "values": {"magnetic_order": "ferromagnetic", "kind_of_order_is_decided_in_this_method": false, "net_moment_μB_per_formula_unit": 3.0, "magnetisation_T": 0.073, "site_moments_μB": {"Co": 2.62}, "list_of_orders": [{"order": "spins opposed in all of the Co–Co pairs at 6.86 Å, all at 7.68 Å and none at 9.74 Å", "energy_meV_per_magnetic_atom": -0.2}, {"order": "spins opposed in all of the Co–Co pairs at 6.86 Å, none at 7.68 Å and all at 9.74 Å", "energy_meV_per_magnetic_atom": -0.2}, {"order": "spins opposed in none of the Co–Co pairs at 6.86 Å, all at 7.68 Å and none at 9.74 Å", "energy_meV_per_magnetic_atom": -0.1}, {"order": "spins opposed in none of the Co–Co pairs at 6.86 Å, none at 7.68 Å and all at 9.74 Å", "energy_meV_per_magnetic_atom": -0.1}, {"order": "parallel spins", "energy_meV_per_magnetic_atom": 0}]}, "structure": {"cell": {"a": 6.863, "b": 7.685, "c": 9.737, "alpha": 79.44, "beta": 87.6, "gamma": 71.03}, "sites": [["N", "2i", 0.0417, 0.8069, 0.1898], ["H", "2i", 0.0631, -0.0206, 0.6969], ["H", "2i", 0.094, 0.1806, 0.4775], ["H", "2i", 0.114, 0.3525, 0.3026], ["H", "2i", 0.1375, 0.5759, 0.0937], ["H", "2i", 0.2422, 0.1934, 0.0178], ["H", "2i", 0.2464, 0.0865, 0.1718], ["H", "2i", 0.303, 0.7646, 0.868], ["H", "2i", 0.3974, 0.8112, 0.9999], ["H", "2i", 0.3595, 0.4049, 0.5873], ["H", "2i", 0.3726, 0.3854, 0.8407], ["H", "2i", 0.4158, 0.902, 0.4046], ["H", "2i", 0.3906, 0.6228, 0.3652], ["H", "2i", 0.4373, 0.176, 0.8134], ["H", "2i", 0.5082, 0.0548, 0.334], ["Co", "1a", 0, 0, 0], ["C", "2i", 0.0097, 0.5637, 0.4353], ["C", "2i", 0.0209, 0.1292, 0.6916], ["C", "2i", 0.0385, 0.2441, 0.5682], ["C", "2i", 0.0755, 0.4982, 0.3107], ["C", "2i", 0.0892, 0.6231, 0.1919], ["C", "2i", 0.3991, 0.6425, 0.6492], ["C", "2i", 0.4745, 0.4765, 0.5756], ["O", "2i", 0.1539, 0.1554, 0.0919], ["O", "2i", 0.2832, 0.8582, 0.9307], ["O", "2i", 0.3423, 0.6085, 0.7739], ["O", "2i", 0.3978, 0.8016, 0.5868], ["O", "2i", 0.3986, 0.2528, 0.8865], ["O", "2i", 0.4331, 0.9729, 0.3128]], "relaxed_in": "r²SCAN+U+rVV10 (U = 2.3 eV on Co)", "starting_structure": "a measured one from the Crystallography Open Database"}, "ground_state": {"method": "r²SCAN+U+rVV10", "program": "dft", "energy_above_hull_meV_per_atom": 94}, "notes_on_the_results": {"notes": ["By their coarse meshes of k-points, the list's energies can be several meV off.", "The lowest orders that were compared lie within 1 meV per magnetic atom of each other, so in this method the crystal would order only below about 10 K, if at all, unless other pairs of spins couple more strongly.", "Its volume ends 7% smaller than in the measured structure from which it began. The calculation leaves out thermal and zero-point expansion.", "The lowest calculated mixture of competing phases rests on the fitted energy of Co, with which that metal's compounds are usually off by 0.1 eV for each of its atoms, and seldom by over 0.3. Alloys and other metal-rich compounds of Co are left out in r²SCAN+U+rVV10, and one of them might lower the mixture.", "The magnetic order is undecided, since the lowest states are too close to rank with confidence. One of them has opposed spins and no net moment, and the values are for another.", "No state is clearly lower than this one, of those found from nine collinear starts. The list's distances and energies, per Co, are from rougher runs with fewer k-points, on the structure relaxed from parallel spins. With the full k-points, and relaxed only where that promised a gain, the best other state lies 0.2 meV per Co lower. That is so slight that parallel spins are shown by convention. The list leaves out further states, from −0.1 up.", "The electrons with a U may settle in several states, and this is the lowest that a search found in this cell."]}}